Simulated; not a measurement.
{"formula": "Bi2CdO4", "space_group": "I4_1/amd", "property": "relaxed structure and formation energy", "method": {"name": "r²SCAN", "program": "dft", "known_error": "On oxides and halides in our tests, it missed measured formation enthalpies by 0.07 eV per atom and volumes by 1% on average. Its competing phases and elements may have used any of our builds. Put on one zero, their energies agreed within 0.13 meV per atom in nine of ten, but about one magnetic run in fifty ended in another state."}, "notes": ["The values with spin–orbit coupling rest on a further run, with no atom moved. All the others leave it out. In our tests on four compounds of Pb, formation energies lay 0.12 eV per atom below measured enthalpies on average without the coupling, and 0.03 below with it.", "The hull is built from a list of measured and predicted phases of these elements, in the same method. Most of those were relaxed by a learned potential and then loosely by DFT, which in a few left the potential's cell as it was.", "Without spin–orbit coupling, which lowers free atoms of Tl, Pb, Bi and Po, the cohesive energy is too high.", "A label such as Bi1 counts that element's sites, in the structure's order.", "The formation energy is relative to rhombohedral Bi, hcp Cd and O₂ molecules.", "Our list of phases has no other structure of this formula, so none was compared."], "values": {"formation_energy_eV_per_atom": -1.282, "energy_above_hull_meV_per_atom": 0, "cohesive_energy_eV_per_atom": 3.71, "band_gap_eV": 3.32, "gap_is_direct": false, "least_direct_gap_eV": 3.33, "density_g_per_cm3": 7.96, "volume_Å3_per_atom": 17.7, "magnetic_order": "none", "formation_energy_with_spin_orbit_eV_per_atom": -1.169, "band_gap_with_spin_orbit_eV": 3.24, "least_direct_gap_with_spin_orbit_eV": 3.27, "dimensions_of_bonding": 3, "is_polar": false, "nearest_neighbours_Å": {"Bi–O": 2.06, "Cd–O": 2.25}, "neighbours": {"Bi1": "4 O (2 at 2.10 and 2 at 2.34 Å) [BiO₄, all to one side, with angles of 74, 92, 93 and 161°]", "Bi2": "5 O (1 at 2.06, 2 at 2.15 and 2 at 2.62 Å) [BiO₃ trigonal pyramid]", "Cd": "6 O (2 at 2.25, 2 at 2.36 and 2 at 2.41 Å)", "O1": "2 Bi at 2.15 Å (140° apart) and 2 Cd at 2.41 Å", "O2": "1 Bi at 2.06 Å and 2 Cd at 2.36 Å", "O3": "3 Bi (1 at 2.10, 1 at 2.34 and 1 at 2.62 Å) and 1 Cd at 2.25 Å"}, "shortest_distances_of_other_pairs_Å": {"Cd–Cd": 3.19, "Bi–Cd": 3.44, "Bi–Bi": 3.55}, "lowest_mixture_of_other_formulas": [{"formula": "Bi2O3", "space_group": "P2_1/c", "share_of_atoms": 0.714, "formation_energy_eV_per_atom": -1.284, "structure_is_from": "the Materials Project"}, {"formula": "CdO", "space_group": "Fm-3m", "share_of_atoms": 0.286, "formation_energy_eV_per_atom": -1.257, "structure_is_from": "the Materials Project"}], "energy_above_that_mixture_meV_per_atom": -6}, "measured": ["Measured at 293 K: a = 14.496 Å and c = 9.319 Å (European Journal of Solid State and Inorganic Chemistry 31, 473, 1994; COD 4030676). The relaxed volume is 1.2% larger. In the measured cell, the relaxed fractional coordinates put every atom within 0.24 Å of its measured place.", "Measured: volume 17.49 Å³/atom (293 K, diffraction)."], "structure": {"origin_choice": 2, "cell": {"a": 14.577, "c": 9.331}, "sites": [["Bi", "16g", 0.1581, 0.4081, 0.875], ["Bi", "16h", 0, 0.1107, 0.2231], ["Cd", "16f", 0.3907, 0, 0], ["O", "16g", 0.3945, 0.6445, 0.875], ["O", "16h", 0, 0.0178, 0.6848], ["O", "32i", 0.1559, 0.052, 0.1179]], "relaxed_in": "r²SCAN", "before_relaxation": {"source": "a measured one from the Crystallography Open Database", "space_group": "I4_1/amd", "origin_choice": 2, "cell": {"a": 14.496, "c": 9.319}, "sites": [["Bi", "16g", 0.1578, 0.4078, 0.875], ["Bi", "16h", 0, 0.1112, 0.2224], ["Cd", "16f", 0.3905, 0, 0], ["O", "16g", 0.3911, 0.6411, 0.875], ["O", "16h", 0, 0.0305, 0.701], ["O", "32i", 0.1504, 0.049, 0.124]]}}, "notes_on_the_results": {"notes": ["DFT reaches this structure both by itself and after a learned potential has taken the relaxation's first steps. No distortion of lower symmetry was looked for, except any that an order of spins or orbitals brings, so the crystal may be unstable against one.", "Through its 4 O, Bi1 shares edges with 2 Bi, and corners with 4 Bi (Bi–O–Bi 107 to 109°) and 4 Cd. Through its 5 O, Bi2 shares edges with 4 Cd, and corners with 6 Bi (Bi–O–Bi 107 to 140°). Through its 6 O, Cd shares edges with 4 Bi and 1 Cd, and corners with 4 Bi and 2 Cd (Cd–O–Cd 101°).", "The relaxed crystal is itself among the listed phases, one from the Materials Project, and the Materials Project or the COD lists a sample in its space group.", "No moments survive from a start with parallel spins.", "The band gap is indirect, from a point near k = (0.25, 0.25, 0.33) to a point near k = (0, 0, 0.16). At their nearest, the two edges' k-points lie 0.19 Å⁻¹ apart. The least direct gap lies at a point near k = (0, 0, 0.16). Here k is in the reciprocal axes of the conventional cell.", "Without spin–orbit coupling, a wide gap in r²SCAN of an oxide of Bi is typically within about 10% of the measured edge of absorption."]}, "run_times": {"relaxation_and_ground_state": ["The learned potential PET-MAD, first guess at the structure, which DFT may not use (56 atoms): 19 s on 4 vCPUs (AMD EPYC).", "r²SCAN single point, 3 runs (56 atoms, 3×3×3 k-mesh): from 21 s to 86 s (spin-polarised) on 4 vCPUs, summing to 2.5 min.", "r²SCAN single point (56 atoms, 45 k-points): 3 s on one H100 GPU.", "r²SCAN relaxation, 2 runs (56 atoms, 3×3×3 k-mesh, 5 steps): 18 to 21 s each on 16 vCPUs (AMD EPYC).", "r²SCAN single point with band energies (56 atoms, 3×3×3 k-mesh, bands at 19 k-points): 4 s on one H100 GPU.", "r²SCAN single point with band energies, 3 runs (56 atoms, 3×3×3 k-mesh): from 34 s (bands at 25 k-points) to 48 s (bands at 15 k-points) on 16 vCPUs (Intel Xeon), summing to 1.9 min.", "r²SCAN single point with band energies (56 atoms, 3×3×3 k-mesh, bands at 15 k-points): 80 s on 4 vCPUs (Intel Xeon 6975P-C).", "r²SCAN+SOC single point with band energies (56 atoms, 3×3×3 k-mesh, bands at 11 k-points): 61 s on 16 vCPUs (AMD EPYC 9R45).", "Together these used 74 vCPU-minutes and 7 s of an H100."]}}